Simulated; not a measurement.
{"material": "amorphous Si₀.₈La₀.₂O₁.₉ on 4H-SiC", "family": "amorphous insulators on GaN and silicon carbide", "design": {"channel": "4H-SiC", "host": "Si", "guest": "La", "share": 0.2, "nitrogen": 0}, "what": "one periodic stack of amorphous Si₀.₈La₀.₂O₁.₉ and 4H-SiC(0001), with two interfaces", "formula": "La8C120H24O88Si152", "method": "Quenched from the melt with the learned potential PET-MAD, and partly relaxed in r²SCAN with the channel's inner planes held. The barriers use this stack's line-up, HSE06 edges for the channel, and dielectric-dependent PBE0 edges for the vibrating glass. The channel is two mirrored halves, whose backs are capped with hydrogen and face each other across a gap.", "check_against_measurements": {"summary": "Barriers for holes were compared with 18 photoemission values from three groups, mostly of simple oxides on GaN. A change of insulator within one group's values was 0.63 eV off, against 1.03 eV for predicting no change, but among the metal oxides alone it was hardly better than predicting no change. Barriers for electrons failed the same check (1.6 eV off, no better than no change), and oxynitrides, the interface's own dipole and the other properties are unchecked.", "properties": {"barrier for holes": {"bar": "missed, with an error in a change of 0.63 eV, where 0.5 was allowed and predicting no change gives 1.03", "least_change_taken_as_resolved": "0.65 eV"}}, "failed": {"barrier for electrons": "an error in a change of 1.63 eV, against a bar of 0.50 and 1.60 for predicting no change"}}, "caveats": ["The hybrid's gaps of these glasses can miss those of real films by about 2 eV either way. Silica's is 9.9 eV against a measured 8.9 (Afanas'ev and Stesmans, 2000), and MgO's barriers on GaN are 2.3 eV for holes and 0.1 for electrons, against a measured 1.2 and 2.8 (Supardan and colleagues, 2019)."], "caution": "Some of these results are doubtful; see the notes after them.", "against_photoemission": "This very pair wasn't compared. In the check's SiO₂ on 4H-SiC, the insulator's conduction edge over the channel's valence edge is 0.13 eV above one group's measured value, and the barrier for holes is 0.88 eV above one group's measured value. This design may miss by another amount.", "quench_ps": 13.8, "barriers_ev": {"electrons": 2.638, "holes": 2.395}, "r2scan_gap_at_one_k_point_ev": 2.272, "largest_force_left_ev_angstrom": 0.082, "structure_from_learned_potential": {"lattice_angstrom": [[9.228, 5.328, 0.0], [-9.228, 5.328, 0.0], [0.0, 0.0, 48.178]], "sites_fractional": [["Si", 0.0013, 0.5009, 0.5696], ["Si", 0.1623, 0.8339, 0.5687], ["Si", 0.0003, 0.0056, 0.5676], ["Si", 0.1654, 0.3371, 0.5672], ["Si", 0.3399, 0.674, 0.5709], ["Si", 0.3277, 0.1692, 0.5696], ["Si", 0.4998, 0.5024, 0.5678], ["Si", 0.6636, 0.8373, 0.5676], ["Si", 0.4978, 0.0091, 0.5665], ["Si", 0.6707, 0.3358, 0.5689], ["Si", 0.8265, 0.6674, 0.5697], ["Si", 0.8337, 0.1663, 0.5717], ["C", 0.1702, 0.6695, 0.5571], ["C", 0.327, 0.0029, 0.5554], ["C", 0.1664, 0.1705, 0.5545], ["C", 0.3339, 0.5053, 0.5563], ["C", 0.4979, 0.8388, 0.5557], ["C", 0.4994, 0.333, 0.5569], ["C", 0.6643, 0.6691, 0.5551], ["C", 0.8324, 0.0017, 0.5559], ["C", 0.6704, 0.1705, 0.5557], ["C", 0.8346, 0.5047, 0.5565], ["C", 0.995, 0.8339, 0.5566], ["C", 0.9972, 0.333, 0.5559], ["Si", 0.1679, 0.6671, 0.5172], ["Si", 0.3317, 0.0006, 0.5164], ["Si", 0.1667, 0.1671, 0.516], ["Si", 0.3333, 0.5015, 0.5166], ["Si", 0.499, 0.8337, 0.5164], ["Si", 0.4997, 0.3327, 0.5169], ["Si", 0.6667, 0.6671, 0.5162], ["Si", 0.8333, 0.0007, 0.5167], ["Si", 0.6684, 0.1678, 0.5166], ["Si", 0.8336, 0.5009, 0.5169], ["Si", 0.9986, 0.8329, 0.5168], ["Si", 0.9987, 0.3326, 0.5168], ["C", 0.1667, 0.5, 0.5036], ["C", 0.3333, 0.8333, 0.5036], ["C", 0.1667, 1.0, 0.5036], ["C", 0.3333, 0.3333, 0.5036], ["C", 0.5, 0.6667, 0.5036], ["C", 0.5, 0.1667, 0.5036], ["C", 0.6667, 0.5, 0.5036], ["C", 0.8333, 0.8333, 0.5036], ["C", 0.6667, 1.0, 0.5036], ["C", 0.8333, 0.3333, 0.5036], ["C", 0.0, 0.6667, 0.5036], ["C", 0.0, 0.1667, 0.5036], ["Si", 0.1667, 0.5, 0.4643], ["Si", 0.3333, 0.8333, 0.4643], ["Si", 0.1667, 1.0, 0.4643], ["Si", 0.3333, 0.3333, 0.4643], ["Si", 0.5, 0.6667, 0.4643], ["Si", 0.5, 0.1667, 0.4643], ["Si", 0.6667, 0.5, 0.4643], ["Si", 0.8333, 0.8333, 0.4643], ["Si", 0.6667, 1.0, 0.4643], ["Si", 0.8333, 0.3333, 0.4643], ["Si", 0.0, 0.6667, 0.4643], ["Si", 0.0, 0.1667, 0.4643], ["C", 0.1667, 0.6667, 0.4512], ["C", 0.3333, 0.0, 0.4512], ["C", 0.1667, 0.1667, 0.4512], ["C", 0.3333, 0.5, 0.4512], ["C", 0.5, 0.8333, 0.4512], ["C", 0.5, 0.3333, 0.4512], ["C", 0.6667, 0.6667, 0.4512], ["C", 0.8333, 0.0, 0.4512], ["C", 0.6667, 0.1667, 0.4512], ["C", 0.8333, 0.5, 0.4512], ["C", 0.0, 0.8333, 0.4512], ["C", 0.0, 0.3333, 0.4512], ["Si", 0.1667, 0.6667, 0.412], ["Si", 0.3333, 0.0, 0.412], ["Si", 0.1667, 0.1667, 0.412], ["Si", 0.3333, 0.5, 0.412], ["Si", 0.5, 0.8333, 0.412], ["Si", 0.5, 0.3333, 0.412], ["Si", 0.6667, 0.6667, 0.412], ["Si", 0.8333, 0.0, 0.412], ["Si", 0.6667, 0.1667, 0.412], ["Si", 0.8333, 0.5, 0.412], ["Si", 0.0, 0.8333, 0.412], ["Si", 0.0, 0.3333, 0.412], ["C", 1.0, 0.5, 0.3991], ["C", 0.1667, 0.8333, 0.3991], ["C", 0.0, 0.0, 0.3991], ["C", 0.1667, 0.3333, 0.3991], ["C", 0.3333, 0.6667, 0.3991], ["C", 0.3333, 0.1667, 0.3991], ["C", 0.5, 0.5, 0.3991], ["C", 0.6667, 0.8333, 0.3991], ["C", 0.5, 1.0, 0.3991], ["C", 0.6667, 0.3333, 0.3991], ["C", 0.8333, 0.6667, 0.3991], ["C", 0.8333, 0.1667, 0.3991], ["Si", 1.0, 0.5, 0.3598], ["Si", 0.1667, 0.8333, 0.3598], ["Si", 0.0, 0.0, 0.3598], ["Si", 0.1667, 0.3333, 0.3598], ["Si", 0.3333, 0.6667, 0.3598], ["Si", 0.3333, 0.1667, 0.3598], ["Si", 0.5, 0.5, 0.3598], ["Si", 0.6667, 0.8333, 0.3598], ["Si", 0.5, 1.0, 0.3598], ["Si", 0.6667, 0.3333, 0.3598], ["Si", 0.8333, 0.6667, 0.3598], ["Si", 0.8333, 0.1667, 0.3598], ["C", 0.1667, 0.6667, 0.3467], ["C", 0.3333, 0.0, 0.3467], ["C", 0.1667, 0.1667, 0.3467], ["C", 0.3333, 0.5, 0.3467], ["C", 0.5, 0.8333, 0.3467], ["C", 0.5, 0.3333, 0.3467], ["C", 0.6667, 0.6667, 0.3467], ["C", 0.8333, 0.0, 0.3467], ["C", 0.6667, 0.1667, 0.3467], ["C", 0.8333, 0.5, 0.3467], ["C", 0.0, 0.8333, 0.3467], ["C", 0.0, 0.3333, 0.3467], ["H", 0.1667, 0.6667, 0.3245], ["H", 0.3333, 0.0, 0.3245], ["H", 0.1667, 0.1667, 0.3245], ["H", 0.3333, 0.5, 0.3245], ["H", 0.5, 0.8333, 0.3245], ["H", 0.5, 0.3333, 0.3245], ["H", 0.6667, 0.6667, 0.3245], ["H", 0.8333, 0.0, 0.3245], ["H", 0.6667, 0.1667, 0.3245], ["H", 0.8333, 0.5, 0.3245], ["H", 0.0, 0.8333, 0.3245], ["H", 0.0, 0.3333, 0.3245], ["Si", 0.9977, 0.4966, 0.9992], ["Si", 0.1645, 0.8338, 0.0005], ["Si", 0.0037, 0.0058, 0.0012], ["Si", 0.1666, 0.3338, 0.0017], ["Si", 0.3365, 0.6696, 0.9996], ["Si", 0.3299, 0.1689, 0.0005], ["Si", 0.4992, 0.501, 0.001], ["Si", 0.6683, 0.8349, 0.0007], ["Si", 0.4965, 0.0019, 0.0006], ["Si", 0.6656, 0.3382, 0.9991], ["Si", 0.8302, 0.6667, 0.0001], ["Si", 0.8306, 0.16, 0.9982], ["C", 0.1661, 0.6657, 0.012], ["C", 0.3302, 0.0012, 0.0132], ["C", 0.1675, 0.1692, 0.0151], ["C", 0.3334, 0.5026, 0.0129], ["C", 0.5007, 0.836, 0.0129], ["C", 0.4987, 0.3333, 0.0132], ["C", 0.6655, 0.6677, 0.0137], ["C", 0.8341, 0.0003, 0.0135], ["C", 0.6675, 0.1697, 0.0113], ["C", 0.834, 0.5014, 0.0127], ["C", 0.9976, 0.8338, 0.0124], ["C", 0.9961, 0.33, 0.0122], ["Si", 0.1665, 0.6662, 0.0519], ["Si", 0.3327, 0.0004, 0.0524], ["Si", 0.1669, 0.1671, 0.0532], ["Si", 0.3336, 0.5006, 0.0524], ["Si", 0.5, 0.8336, 0.0523], ["Si", 0.4998, 0.3331, 0.0523], ["Si", 0.6667, 0.667, 0.0526], ["Si", 0.8336, 0.0004, 0.0525], ["Si", 0.6673, 0.1677, 0.0516], ["Si", 0.8334, 0.5001, 0.0521], ["Si", 0.9992, 0.8332, 0.0522], ["Si", 0.9985, 0.3321, 0.052], ["C", 0.1667, 0.5, 0.0652], ["C", 0.3333, 0.8333, 0.0652], ["C", 0.1667, 1.0, 0.0652], ["C", 0.3333, 0.3333, 0.0652], ["C", 0.5, 0.6667, 0.0652], ["C", 0.5, 0.1667, 0.0652], ["C", 0.6667, 0.5, 0.0652], ["C", 0.8333, 0.8333, 0.0652], ["C", 0.6667, 1.0, 0.0652], ["C", 0.8333, 0.3333, 0.0652], ["C", 0.0, 0.6667, 0.0652], ["C", 0.0, 0.1667, 0.0652], ["Si", 0.1667, 0.5, 0.1045], ["Si", 0.3333, 0.8333, 0.1045], ["Si", 0.1667, 1.0, 0.1045], ["Si", 0.3333, 0.3333, 0.1045], ["Si", 0.5, 0.6667, 0.1045], ["Si", 0.5, 0.1667, 0.1045], ["Si", 0.6667, 0.5, 0.1045], ["Si", 0.8333, 0.8333, 0.1045], ["Si", 0.6667, 1.0, 0.1045], ["Si", 0.8333, 0.3333, 0.1045], ["Si", 0.0, 0.6667, 0.1045], ["Si", 0.0, 0.1667, 0.1045], ["C", 0.1667, 0.6667, 0.1176], ["C", 0.3333, 0.0, 0.1176], ["C", 0.1667, 0.1667, 0.1176], ["C", 0.3333, 0.5, 0.1176], ["C", 0.5, 0.8333, 0.1176], ["C", 0.5, 0.3333, 0.1176], ["C", 0.6667, 0.6667, 0.1176], ["C", 0.8333, 0.0, 0.1176], ["C", 0.6667, 0.1667, 0.1176], ["C", 0.8333, 0.5, 0.1176], ["C", 0.0, 0.8333, 0.1176], ["C", 0.0, 0.3333, 0.1176], ["Si", 0.1667, 0.6667, 0.1568], ["Si", 0.3333, 0.0, 0.1568], ["Si", 0.1667, 0.1667, 0.1568], ["Si", 0.3333, 0.5, 0.1568], ["Si", 0.5, 0.8333, 0.1568], ["Si", 0.5, 0.3333, 0.1568], ["Si", 0.6667, 0.6667, 0.1568], ["Si", 0.8333, 0.0, 0.1568], ["Si", 0.6667, 0.1667, 0.1568], ["Si", 0.8333, 0.5, 0.1568], ["Si", 0.0, 0.8333, 0.1568], ["Si", 0.0, 0.3333, 0.1568], ["C", 1.0, 0.5, 0.1697], ["C", 0.1667, 0.8333, 0.1697], ["C", 0.0, 0.0, 0.1697], ["C", 0.1667, 0.3333, 0.1697], ["C", 0.3333, 0.6667, 0.1697], ["C", 0.3333, 0.1667, 0.1697], ["C", 0.5, 0.5, 0.1697], ["C", 0.6667, 0.8333, 0.1697], ["C", 0.5, 1.0, 0.1697], ["C", 0.6667, 0.3333, 0.1697], ["C", 0.8333, 0.6667, 0.1697], ["C", 0.8333, 0.1667, 0.1697], ["Si", 1.0, 0.5, 0.209], ["Si", 0.1667, 0.8333, 0.209], ["Si", 0.0, 0.0, 0.209], ["Si", 0.1667, 0.3333, 0.209], ["Si", 0.3333, 0.6667, 0.209], ["Si", 0.3333, 0.1667, 0.209], ["Si", 0.5, 0.5, 0.209], ["Si", 0.6667, 0.8333, 0.209], ["Si", 0.5, 1.0, 0.209], ["Si", 0.6667, 0.3333, 0.209], ["Si", 0.8333, 0.6667, 0.209], ["Si", 0.8333, 0.1667, 0.209], ["C", 0.1667, 0.6667, 0.2221], ["C", 0.3333, 0.0, 0.2221], ["C", 0.1667, 0.1667, 0.2221], ["C", 0.3333, 0.5, 0.2221], ["C", 0.5, 0.8333, 0.2221], ["C", 0.5, 0.3333, 0.2221], ["C", 0.6667, 0.6667, 0.2221], ["C", 0.8333, 0.0, 0.2221], ["C", 0.6667, 0.1667, 0.2221], ["C", 0.8333, 0.5, 0.2221], ["C", 0.0, 0.8333, 0.2221], ["C", 0.0, 0.3333, 0.2221], ["H", 0.1667, 0.6667, 0.2443], ["H", 0.3333, 0.0, 0.2443], ["H", 0.1667, 0.1667, 0.2443], ["H", 0.3333, 0.5, 0.2443], ["H", 0.5, 0.8333, 0.2443], ["H", 0.5, 0.3333, 0.2443], ["H", 0.6667, 0.6667, 0.2443], ["H", 0.8333, 0.0, 0.2443], ["H", 0.6667, 0.1667, 0.2443], ["H", 0.8333, 0.5, 0.2443], ["H", 0.0, 0.8333, 0.2443], ["H", 0.0, 0.3333, 0.2443], ["O", 0.9519, 0.4436, 0.8579], ["Si", 0.8547, 0.4288, 0.6869], ["O", 0.1052, 0.6518, 0.7913], ["O", 0.6044, 0.9784, 0.7811], ["O", 0.3178, 0.9168, 0.7845], ["O", 0.1573, 0.2013, 0.9217], ["O", 0.4481, 0.5126, 0.8086], ["Si", 0.7077, 0.5926, 0.89], ["Si", 0.1456, 0.8132, 0.9339], ["O", 0.8186, 0.1272, 0.9641], ["Si", 0.6672, 0.3411, 0.7947], ["O", 0.5162, 0.5053, 0.9671], ["Si", 0.658, 0.5096, 0.9532], ["O", 0.5744, 0.9405, 0.636], ["Si", 0.4864, 0.0261, 0.6316], ["O", 0.8536, 0.1949, 0.7424], ["Si", 0.02, 0.4999, 0.9323], ["O", 0.0284, 0.6524, 0.9243], ["Si", 0.4634, 0.4566, 0.7786], ["Si", 0.1573, 0.8179, 0.7995], ["Si", 0.1674, 0.1804, 0.954], ["O", 0.6203, 0.4549, 0.7831], ["O", 0.1052, 0.6814, 0.6489], ["Si", 0.9521, 0.9112, 0.9049], ["O", 0.6272, 0.4624, 0.6439], ["Si", 0.329, 0.8624, 0.849], ["O", 0.1479, 0.8317, 0.6019], ["O", 0.3855, 0.1097, 0.7357], ["O", 0.0375, 0.8616, 0.7899], ["O", 0.0252, 0.0295, 0.8804], ["O", 0.6, 0.6043, 0.8679], ["O", 0.8061, 0.6492, 0.966], ["La", 0.6015, 0.1029, 0.7274], ["O", 0.7451, 0.1885, 0.8753], ["O", 0.8061, 0.3633, 0.7774], ["O", 0.1819, 0.5335, 0.924], ["La", 0.2788, 0.0413, 0.6848], ["O", 0.5595, 0.1829, 0.6468], ["Si", 0.8328, 0.4864, 0.8477], ["O", 0.1586, 0.8337, 0.9669], ["O", 0.3012, 0.1748, 0.6041], ["O", 0.1318, 0.8467, 0.7068], ["O", 0.0773, 0.9204, 0.65], ["O", 0.9075, 0.3713, 0.9131], ["O", 0.0276, 0.0347, 0.9676], ["O", 0.4655, 0.9552, 0.6916], ["O", 0.0923, 0.9161, 0.9207], ["O", 0.4859, 0.0386, 0.5989], ["Si", 0.763, 0.9946, 0.7931], ["Si", 0.7473, 0.9779, 0.9447], ["La", 0.0741, 0.2871, 0.7144], ["O", 0.1127, 0.195, 0.6474], ["O", 0.9187, 0.775, 0.7404], ["O", 0.3317, 0.7149, 0.8513], ["Si", 0.8999, 0.2843, 0.7709], ["O", 0.3678, 0.6837, 0.6064], ["La", 0.3509, 0.5366, 0.8701], ["O", 0.6992, 0.9345, 0.6813], ["O", 0.6823, 0.3407, 0.6027], ["O", 0.8362, 0.9239, 0.7721], ["O", 0.6253, 0.7038, 0.6408], ["O", 0.448, 0.6706, 0.9115], ["O", 0.0484, 0.2882, 0.8803], ["O", 0.7417, 0.4709, 0.8767], ["O", 0.1714, 0.3288, 0.6014], ["Si", 0.4815, 0.0076, 0.7966], ["O", 0.3412, 0.299, 0.7666], ["O", 0.6788, 0.8437, 0.9668], ["Si", 0.9063, 0.3115, 0.8812], ["O", 0.7973, 0.6598, 0.6042], ["O", 0.7294, 0.9069, 0.8211], ["O", 0.6501, 0.8348, 0.6011], ["O", 0.3071, 0.6668, 0.7574], ["La", 0.8387, 0.9935, 0.6402], ["O", 0.8264, 0.4016, 0.6527], ["Si", 0.3372, 0.6726, 0.9323], ["O", 0.0094, 0.4954, 0.6025], ["Si", 0.5122, 0.7635, 0.6285], ["O", 0.3473, 0.9525, 0.8763], ["O", 0.3175, 0.8318, 0.9277], ["O", 0.2909, 0.2848, 0.8738], ["Si", 0.9757, 0.9065, 0.7628], ["O", 0.8752, 0.6341, 0.8329], ["O", 0.8745, 0.1698, 0.7956], ["La", 0.1178, 0.489, 0.6409], ["O", 0.1698, 0.3216, 0.9679], ["O", 0.4824, 0.0039, 0.9674], ["O", 0.1088, 0.0616, 0.7527], ["O", 0.3081, 0.1735, 0.9664], ["O", 0.4734, 0.9861, 0.8299], ["O", 0.5373, 0.1772, 0.7895], ["Si", 0.2802, 0.1726, 0.7427], ["O", 0.2757, 0.4911, 0.7172], ["Si", 0.9965, 0.7086, 0.7196], ["Si", 0.1356, 0.5909, 0.7629], ["O", 0.8547, 0.9576, 0.9238], ["O", 0.8862, 0.5885, 0.6974], ["O", 0.6156, 0.9713, 0.9264], ["O", 0.9917, 0.4803, 0.9654], ["O", 0.5077, 0.5102, 0.6017], ["O", 0.2484, 0.2167, 0.7122], ["O", 0.6448, 0.5212, 0.9203], ["O", 0.717, 0.3046, 0.703], ["Si", 0.3954, 0.6214, 0.7352], ["O", 0.4944, 0.5767, 0.7545], ["O", 0.4842, 0.1305, 0.9195], ["O", 0.0683, 0.4136, 0.7664], ["O", 0.4244, 0.7195, 0.6604], ["O", 0.0193, 0.0344, 0.6018], ["O", 0.0469, 0.6138, 0.7385], ["Si", 0.5231, 0.8402, 0.6855], ["O", 0.9993, 0.4123, 0.6874], ["O", 0.1865, 0.8426, 0.8322], ["O", 0.6633, 0.3672, 0.9652], ["O", 0.3234, 0.9399, 0.6428], ["O", 0.8354, 0.153, 0.6051], ["O", 0.8503, 0.75, 0.8933], ["La", 0.6956, 0.683, 0.8213], ["Si", 0.135, 0.1998, 0.8878], ["Si", 0.1449, 0.8326, 0.6355], ["O", 0.3508, 0.6752, 0.9658], ["Si", 0.1592, 0.1822, 0.6162], ["O", 0.5002, 0.7588, 0.716], ["Si", 0.6461, 0.5875, 0.6225], ["Si", 0.6766, 0.3456, 0.636], ["O", 0.6998, 0.3572, 0.8281], ["Si", 0.4838, 0.9997, 0.934], ["La", 0.5258, 0.1836, 0.8737]]}, "structure_after_r2scan": {"lattice_angstrom": [[9.228, 5.328, 0.0], [-9.228, 5.328, 0.0], [0.0, 0.0, 48.178]], "sites_fractional": [["Si", 0.0042, 0.5005, 0.5699], ["Si", 0.1639, 0.8329, 0.5686], ["Si", 0.0019, 0.0045, 0.5675], ["Si", 0.1667, 0.3355, 0.5675], ["Si", 0.3409, 0.6728, 0.5699], ["Si", 0.3293, 0.1679, 0.5696], ["Si", 0.5017, 0.5017, 0.568], ["Si", 0.6653, 0.8362, 0.5667], ["Si", 0.4995, 0.0075, 0.5661], ["Si", 0.6725, 0.3347, 0.569], ["Si", 0.829, 0.6663, 0.5691], ["Si", 0.8344, 0.1653, 0.5712], ["C", 0.1713, 0.6692, 0.5567], ["C", 0.3284, 0.0018, 0.5554], ["C", 0.1677, 0.1697, 0.5546], ["C", 0.3351, 0.5034, 0.5563], ["C", 0.4996, 0.8382, 0.5551], ["C", 0.5011, 0.3326, 0.5571], ["C", 0.6656, 0.668, 0.5548], ["C", 0.8343, 0.0009, 0.5556], ["C", 0.6711, 0.1698, 0.5554], ["C", 0.8364, 0.5033, 0.5564], ["C", 0.9971, 0.8335, 0.5564], ["C", 0.9992, 0.3325, 0.556], ["Si", 0.168, 0.667, 0.5172], ["Si", 0.3317, 0.0004, 0.5165], ["Si", 0.1669, 0.167, 0.5161], ["Si", 0.3334, 0.501, 0.5167], ["Si", 0.4991, 0.8337, 0.5162], ["Si", 0.5, 0.3325, 0.5171], ["Si", 0.6668, 0.6667, 0.5162], ["Si", 0.8337, 0.0006, 0.5166], ["Si", 0.6686, 0.1678, 0.5166], ["Si", 0.8341, 0.5005, 0.5171], ["Si", 0.9988, 0.8329, 0.5168], ["Si", 0.999, 0.3325, 0.517], ["C", 0.1667, 0.5, 0.5036], ["C", 0.3333, 0.8333, 0.5036], ["C", 0.1667, 1.0, 0.5036], ["C", 0.3333, 0.3333, 0.5036], ["C", 0.5, 0.6667, 0.5036], ["C", 0.5, 0.1667, 0.5036], ["C", 0.6667, 0.5, 0.5036], ["C", 0.8333, 0.8333, 0.5036], ["C", 0.6667, 1.0, 0.5036], ["C", 0.8333, 0.3333, 0.5036], ["C", 0.0, 0.6667, 0.5036], ["C", 0.0, 0.1667, 0.5036], ["Si", 0.1667, 0.5, 0.4643], ["Si", 0.3333, 0.8333, 0.4643], ["Si", 0.1667, 1.0, 0.4643], ["Si", 0.3333, 0.3333, 0.4643], ["Si", 0.5, 0.6667, 0.4643], ["Si", 0.5, 0.1667, 0.4643], ["Si", 0.6667, 0.5, 0.4643], ["Si", 0.8333, 0.8333, 0.4643], ["Si", 0.6667, 1.0, 0.4643], ["Si", 0.8333, 0.3333, 0.4643], ["Si", 0.0, 0.6667, 0.4643], ["Si", 0.0, 0.1667, 0.4643], ["C", 0.1667, 0.6667, 0.4512], ["C", 0.3333, 0.0, 0.4512], ["C", 0.1667, 0.1667, 0.4512], ["C", 0.3333, 0.5, 0.4512], ["C", 0.5, 0.8333, 0.4512], ["C", 0.5, 0.3333, 0.4512], ["C", 0.6667, 0.6667, 0.4512], ["C", 0.8333, 0.0, 0.4512], ["C", 0.6667, 0.1667, 0.4512], ["C", 0.8333, 0.5, 0.4512], ["C", 0.0, 0.8333, 0.4512], ["C", 0.0, 0.3333, 0.4512], ["Si", 0.1667, 0.6667, 0.412], ["Si", 0.3333, 0.0, 0.412], ["Si", 0.1667, 0.1667, 0.412], ["Si", 0.3333, 0.5, 0.412], ["Si", 0.5, 0.8333, 0.412], ["Si", 0.5, 0.3333, 0.412], ["Si", 0.6667, 0.6667, 0.412], ["Si", 0.8333, 0.0, 0.412], ["Si", 0.6667, 0.1667, 0.412], ["Si", 0.8333, 0.5, 0.412], ["Si", 0.0, 0.8333, 0.412], ["Si", 0.0, 0.3333, 0.412], ["C", 1.0, 0.5, 0.3991], ["C", 0.1667, 0.8333, 0.3991], ["C", 0.0, 0.0, 0.3991], ["C", 0.1667, 0.3333, 0.3991], ["C", 0.3333, 0.6667, 0.3991], ["C", 0.3333, 0.1667, 0.3991], ["C", 0.5, 0.5, 0.3991], ["C", 0.6667, 0.8333, 0.3991], ["C", 0.5, 1.0, 0.3991], ["C", 0.6667, 0.3333, 0.3991], ["C", 0.8333, 0.6667, 0.3991], ["C", 0.8333, 0.1667, 0.3991], ["Si", 1.0, 0.5, 0.3598], ["Si", 0.1667, 0.8333, 0.3598], ["Si", 0.0, 0.0, 0.3598], ["Si", 0.1667, 0.3333, 0.3598], ["Si", 0.3333, 0.6667, 0.3598], ["Si", 0.3333, 0.1667, 0.3598], ["Si", 0.5, 0.5, 0.3598], ["Si", 0.6667, 0.8333, 0.3598], ["Si", 0.5, 1.0, 0.3598], ["Si", 0.6667, 0.3333, 0.3598], ["Si", 0.8333, 0.6667, 0.3598], ["Si", 0.8333, 0.1667, 0.3598], ["C", 0.1667, 0.6667, 0.3467], ["C", 0.3333, 0.0, 0.3467], ["C", 0.1667, 0.1667, 0.3467], ["C", 0.3333, 0.5, 0.3467], ["C", 0.5, 0.8333, 0.3467], ["C", 0.5, 0.3333, 0.3467], ["C", 0.6667, 0.6667, 0.3467], ["C", 0.8333, 0.0, 0.3467], ["C", 0.6667, 0.1667, 0.3467], ["C", 0.8333, 0.5, 0.3467], ["C", 0.0, 0.8333, 0.3467], ["C", 0.0, 0.3333, 0.3467], ["H", 0.1667, 0.6667, 0.3245], ["H", 0.3333, 0.0, 0.3245], ["H", 0.1667, 0.1667, 0.3245], ["H", 0.3333, 0.5, 0.3245], ["H", 0.5, 0.8333, 0.3245], ["H", 0.5, 0.3333, 0.3245], ["H", 0.6667, 0.6667, 0.3245], ["H", 0.8333, 0.0, 0.3245], ["H", 0.6667, 0.1667, 0.3245], ["H", 0.8333, 0.5, 0.3245], ["H", 0.0, 0.8333, 0.3245], ["H", 0.0, 0.3333, 0.3245], ["Si", 0.998, 0.4933, 0.9994], ["Si", 0.1638, 0.83, 0.0006], ["Si", 0.0032, 0.002, 0.0013], ["Si", 0.1663, 0.3305, 0.0013], ["Si", 0.3355, 0.6666, 0.0005], ["Si", 0.3302, 0.1657, 0.0006], ["Si", 0.4999, 0.4979, 0.0008], ["Si", 0.6677, 0.8315, 0.0008], ["Si", 0.4959, 0.9989, 0.0002], ["Si", 0.6658, 0.3333, 0.9999], ["Si", 0.8302, 0.6632, 0.0003], ["Si", 0.8306, 0.1562, 0.9981], ["C", 0.1653, 0.6628, 0.0124], ["C", 0.3301, 0.9981, 0.0131], ["C", 0.1671, 0.1664, 0.015], ["C", 0.3334, 0.4991, 0.0128], ["C", 0.5006, 0.8339, 0.013], ["C", 0.4986, 0.3303, 0.0134], ["C", 0.6653, 0.665, 0.0137], ["C", 0.8339, 0.9971, 0.0136], ["C", 0.6671, 0.1654, 0.0113], ["C", 0.8346, 0.4983, 0.0129], ["C", 0.9975, 0.8308, 0.0126], ["C", 0.9963, 0.327, 0.0121], ["Si", 0.1661, 0.6657, 0.052], ["Si", 0.3326, 0.9998, 0.0523], ["Si", 0.1668, 0.1667, 0.0531], ["Si", 0.3336, 0.4998, 0.0523], ["Si", 0.5001, 0.8336, 0.0522], ["Si", 0.4995, 0.3325, 0.0524], ["Si", 0.6665, 0.6665, 0.0525], ["Si", 0.8337, 0.9999, 0.0524], ["Si", 0.6672, 0.1667, 0.0516], ["Si", 0.8337, 0.4996, 0.0521], ["Si", 0.999, 0.8327, 0.0522], ["Si", 0.9985, 0.3314, 0.0519], ["C", 0.1667, 0.5, 0.0652], ["C", 0.3333, 0.8333, 0.0652], ["C", 0.1667, 1.0, 0.0652], ["C", 0.3333, 0.3333, 0.0652], ["C", 0.5, 0.6667, 0.0652], ["C", 0.5, 0.1667, 0.0652], ["C", 0.6667, 0.5, 0.0652], ["C", 0.8333, 0.8333, 0.0652], ["C", 0.6667, 1.0, 0.0652], ["C", 0.8333, 0.3333, 0.0652], ["C", 0.0, 0.6667, 0.0652], ["C", 0.0, 0.1667, 0.0652], ["Si", 0.1667, 0.5, 0.1045], ["Si", 0.3333, 0.8333, 0.1045], ["Si", 0.1667, 1.0, 0.1045], ["Si", 0.3333, 0.3333, 0.1045], ["Si", 0.5, 0.6667, 0.1045], ["Si", 0.5, 0.1667, 0.1045], ["Si", 0.6667, 0.5, 0.1045], ["Si", 0.8333, 0.8333, 0.1045], ["Si", 0.6667, 1.0, 0.1045], ["Si", 0.8333, 0.3333, 0.1045], ["Si", 0.0, 0.6667, 0.1045], ["Si", 0.0, 0.1667, 0.1045], ["C", 0.1667, 0.6667, 0.1176], ["C", 0.3333, 0.0, 0.1176], ["C", 0.1667, 0.1667, 0.1176], ["C", 0.3333, 0.5, 0.1176], ["C", 0.5, 0.8333, 0.1176], ["C", 0.5, 0.3333, 0.1176], ["C", 0.6667, 0.6667, 0.1176], ["C", 0.8333, 0.0, 0.1176], ["C", 0.6667, 0.1667, 0.1176], ["C", 0.8333, 0.5, 0.1176], ["C", 0.0, 0.8333, 0.1176], ["C", 0.0, 0.3333, 0.1176], ["Si", 0.1667, 0.6667, 0.1568], ["Si", 0.3333, 0.0, 0.1568], ["Si", 0.1667, 0.1667, 0.1568], ["Si", 0.3333, 0.5, 0.1568], ["Si", 0.5, 0.8333, 0.1568], ["Si", 0.5, 0.3333, 0.1568], ["Si", 0.6667, 0.6667, 0.1568], ["Si", 0.8333, 0.0, 0.1568], ["Si", 0.6667, 0.1667, 0.1568], ["Si", 0.8333, 0.5, 0.1568], ["Si", 0.0, 0.8333, 0.1568], ["Si", 0.0, 0.3333, 0.1568], ["C", 1.0, 0.5, 0.1697], ["C", 0.1667, 0.8333, 0.1697], ["C", 0.0, 0.0, 0.1697], ["C", 0.1667, 0.3333, 0.1697], ["C", 0.3333, 0.6667, 0.1697], ["C", 0.3333, 0.1667, 0.1697], ["C", 0.5, 0.5, 0.1697], ["C", 0.6667, 0.8333, 0.1697], ["C", 0.5, 1.0, 0.1697], ["C", 0.6667, 0.3333, 0.1697], ["C", 0.8333, 0.6667, 0.1697], ["C", 0.8333, 0.1667, 0.1697], ["Si", 1.0, 0.5, 0.209], ["Si", 0.1667, 0.8333, 0.209], ["Si", 0.0, 0.0, 0.209], ["Si", 0.1667, 0.3333, 0.209], ["Si", 0.3333, 0.6667, 0.209], ["Si", 0.3333, 0.1667, 0.209], ["Si", 0.5, 0.5, 0.209], ["Si", 0.6667, 0.8333, 0.209], ["Si", 0.5, 1.0, 0.209], ["Si", 0.6667, 0.3333, 0.209], ["Si", 0.8333, 0.6667, 0.209], ["Si", 0.8333, 0.1667, 0.209], ["C", 0.1667, 0.6667, 0.2221], ["C", 0.3333, 0.0, 0.2221], ["C", 0.1667, 0.1667, 0.2221], ["C", 0.3333, 0.5, 0.2221], ["C", 0.5, 0.8333, 0.2221], ["C", 0.5, 0.3333, 0.2221], ["C", 0.6667, 0.6667, 0.2221], ["C", 0.8333, 0.0, 0.2221], ["C", 0.6667, 0.1667, 0.2221], ["C", 0.8333, 0.5, 0.2221], ["C", 0.0, 0.8333, 0.2221], ["C", 0.0, 0.3333, 0.2221], ["H", 0.1667, 0.6667, 0.2443], ["H", 0.3333, 0.0, 0.2443], ["H", 0.1667, 0.1667, 0.2443], ["H", 0.3333, 0.5, 0.2443], ["H", 0.5, 0.8333, 0.2443], ["H", 0.5, 0.3333, 0.2443], ["H", 0.6667, 0.6667, 0.2443], ["H", 0.8333, 0.0, 0.2443], ["H", 0.6667, 0.1667, 0.2443], ["H", 0.8333, 0.5, 0.2443], ["H", 0.0, 0.8333, 0.2443], ["H", 0.0, 0.3333, 0.2443], ["O", 0.9662, 0.4381, 0.8583], ["Si", 0.8605, 0.3874, 0.6872], ["O", 0.1733, 0.6064, 0.79], ["O", 0.6665, 0.9371, 0.7823], ["O", 0.3841, 0.8729, 0.7847], ["O", 0.16, 0.1883, 0.9217], ["O", 0.5052, 0.4993, 0.7984], ["Si", 0.712, 0.5639, 0.8905], ["Si", 0.1428, 0.8021, 0.9343], ["O", 0.8204, 0.1213, 0.964], ["Si", 0.7164, 0.3099, 0.7914], ["O", 0.5193, 0.4989, 0.9669], ["Si", 0.6612, 0.4992, 0.9539], ["O", 0.5756, 0.9336, 0.6363], ["Si", 0.4928, 0.0235, 0.631], ["O", 0.8876, 0.1616, 0.7397], ["Si", 0.0247, 0.4912, 0.9325], ["O", 0.0296, 0.6413, 0.9241], ["Si", 0.5116, 0.417, 0.7713], ["Si", 0.2264, 0.7693, 0.8004], ["Si", 0.1678, 0.1732, 0.9542], ["O", 0.6587, 0.4017, 0.775], ["O", 0.1126, 0.6837, 0.6496], ["Si", 0.9448, 0.8926, 0.9048], ["O", 0.6389, 0.4632, 0.6437], ["Si", 0.417, 0.8284, 0.8477], ["O", 0.1492, 0.8296, 0.6019], ["O", 0.4086, 0.0637, 0.7364], ["O", 0.1071, 0.8161, 0.7944], ["O", 0.021, 0.0131, 0.8806], ["O", 0.5887, 0.562, 0.8714], ["O", 0.8074, 0.642, 0.9663], ["La", 0.6274, 0.057, 0.727], ["O", 0.768, 0.1739, 0.875], ["O", 0.8678, 0.337, 0.7785], ["O", 0.1885, 0.5287, 0.9241], ["La", 0.2851, 0.9853, 0.6892], ["O", 0.5657, 0.1792, 0.6463], ["Si", 0.84, 0.47, 0.8465], ["O", 0.1549, 0.8252, 0.967], ["O", 0.3023, 0.1714, 0.6042], ["O", 0.1158, 0.7967, 0.7083], ["O", 0.0889, 0.9238, 0.6505], ["O", 0.9172, 0.3609, 0.9132], ["O", 0.0274, 0.0283, 0.9675], ["O", 0.4572, 0.8979, 0.6952], ["O", 0.0886, 0.9018, 0.9202], ["O", 0.4905, 0.0354, 0.5985], ["Si", 0.8273, 0.9701, 0.7966], ["Si", 0.7479, 0.971, 0.9448], ["La", 0.0951, 0.2434, 0.7063], ["O", 0.1114, 0.1934, 0.6477], ["O", 0.9447, 0.7083, 0.7499], ["O", 0.4465, 0.695, 0.8455], ["Si", 0.9497, 0.2499, 0.7681], ["O", 0.3715, 0.6826, 0.6051], ["La", 0.3522, 0.5103, 0.8775], ["O", 0.7046, 0.9264, 0.6808], ["O", 0.6891, 0.3394, 0.6028], ["O", 0.8848, 0.8691, 0.7813], ["O", 0.6409, 0.7094, 0.6397], ["O", 0.458, 0.6672, 0.9151], ["O", 0.0649, 0.2838, 0.8808], ["O", 0.745, 0.4438, 0.8759], ["O", 0.1744, 0.3254, 0.6018], ["Si", 0.5476, 0.9752, 0.7958], ["O", 0.3731, 0.2534, 0.7679], ["O", 0.6774, 0.838, 0.967], ["Si", 0.9231, 0.3064, 0.8812], ["O", 0.803, 0.6582, 0.6034], ["O", 0.789, 0.9128, 0.8273], ["O", 0.6517, 0.8349, 0.6002], ["O", 0.3563, 0.616, 0.7518], ["La", 0.84, 0.9941, 0.6392], ["O", 0.8311, 0.3923, 0.6534], ["Si", 0.3404, 0.6695, 0.9338], ["O", 0.0191, 0.497, 0.6026], ["Si", 0.5192, 0.76, 0.6264], ["O", 0.4242, 0.9021, 0.8766], ["O", 0.3156, 0.8227, 0.9282], ["O", 0.2925, 0.2628, 0.8738], ["Si", 0.0198, 0.8485, 0.7702], ["O", 0.8671, 0.6158, 0.8333], ["O", 0.9402, 0.1413, 0.7927], ["La", 0.1366, 0.4966, 0.6405], ["O", 0.1694, 0.3155, 0.9675], ["O", 0.4814, 0.0022, 0.9668], ["O", 0.1421, 0.0019, 0.7579], ["O", 0.309, 0.1684, 0.9666], ["O", 0.5398, 0.9716, 0.8293], ["O", 0.6007, 0.139, 0.7856], ["Si", 0.3014, 0.1224, 0.7455], ["O", 0.2985, 0.4479, 0.7082], ["Si", 0.009, 0.6535, 0.7243], ["Si", 0.1887, 0.5473, 0.76], ["O", 0.8506, 0.9427, 0.9238], ["O", 0.8861, 0.5303, 0.7044], ["O", 0.6178, 0.9683, 0.9267], ["O", 0.995, 0.475, 0.9655], ["O", 0.5135, 0.5117, 0.602], ["O", 0.2543, 0.1613, 0.7159], ["O", 0.6551, 0.4987, 0.9211], ["O", 0.7254, 0.2479, 0.7006], ["Si", 0.4273, 0.5633, 0.7272], ["O", 0.5238, 0.5041, 0.7427], ["O", 0.4731, 0.1121, 0.9165], ["O", 0.1182, 0.3707, 0.762], ["O", 0.4278, 0.7001, 0.6574], ["O", 0.0211, 0.0327, 0.6018], ["O", 0.0952, 0.5773, 0.7378], ["Si", 0.5312, 0.8056, 0.6839], ["O", 0.0078, 0.378, 0.6843], ["O", 0.2605, 0.7823, 0.8331], ["O", 0.6642, 0.3569, 0.9661], ["O", 0.3307, 0.9345, 0.6422], ["O", 0.8343, 0.15, 0.6046], ["O", 0.846, 0.73, 0.8931], ["La", 0.678, 0.6691, 0.8259], ["Si", 0.1371, 0.1808, 0.8878], ["Si", 0.1501, 0.833, 0.6353], ["O", 0.3466, 0.671, 0.9669], ["Si", 0.1611, 0.1782, 0.6168], ["O", 0.5331, 0.7054, 0.7093], ["Si", 0.6549, 0.5867, 0.6223], ["Si", 0.6844, 0.3429, 0.6361], ["O", 0.7281, 0.3333, 0.8255], ["Si", 0.4826, 0.9924, 0.9334], ["La", 0.5474, 0.1474, 0.8713]]}, "definitions": "The barrier for holes is the channel's valence edge less the insulator's, and that for electrons is the insulator's conduction edge less the channel's. By our own rule, the glass's valence edge passes over one filled level for every 20 anions, which in oxides usually puts it 0.2 to 0.7 eV under the highest, and with nitrogen can put it further. Its conduction edge passes over up to as many empty levels that are spread over fewer than ten atoms.", "notes_on_the_results": {"known_limit": "Against 12 measured cases on GaN and SiC, ten of this method's conduction edges were within about 0.8 eV, as often high as low. MgO's was about 3 eV too low, and that of an oxide of Al and Ti 1.5 eV too high. So a change in the barrier for electrons between insulators was no better than predicting none. "}, "run_times": ["r²SCAN and HSE06 on the channel's crystal (8 atoms): 8 s on 16 vCPUs (Intel Xeon).", "melt, quench and vibrations of the glass with PET-MAD, 6 runs (116 atoms): 2,178 to 2,872 s each on 4 vCPUs (AMD EPYC).", "r²SCAN relaxation of the glass in the DFT code, 6 runs (116 atoms): 149 to 492 s each on 16 vCPUs (AMD EPYC).", "levels of the glass in the DFT code, once with HSE06 and twice with dielectric-dependent PBE0, 6 runs (116 atoms): 288 to 485 s each on 16 vCPUs (AMD EPYC, Intel Xeon).", "melt and quench of the insulator on the channel with PET-MAD, 10 runs (296 atoms): 1,077 to 1,782 s each on 16 vCPUs (AMD EPYC).", "r²SCAN relaxation of the stack in the DFT code, 10 runs (392 atoms): 260 to 759 s each on 16 vCPUs (AMD EPYC, Intel Xeon)."]}